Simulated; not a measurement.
{"formula": "Na3NpCl6", "space_group": "R-3", "property": "effective masses", "method": {"name": "r²SCAN+rVV10 without spin–orbit coupling or phonons, as the bare bands' conductivity masses, averaged over each edge's carriers at 300 K", "program": "The DFT code and BoltzTraP2 26.3.1"}, "notes": ["A carrier's mass is the harmonic mean over directions.", "The distance to the next band is the least at one k-point, among the states within 0.1 eV of the edge.", "A density-of-states mass is that of one band with both spins which would hold as many carriers.", "The moments are held in their order, which a real crystal may have lost at 300 K. Another order, even of nearly the same energy, can halve or double a heavy mass.", "Values are capped at 50 mₑ. A heavier mass is only rough, and the interpolation's noise can make it far too light.", "In reality an actinide's 5f bands are much changed by spin–orbit coupling and by correlation, which are left out, so the figures for any edge that is made of them are only a rough guide.", "Coordinates of k are in the reciprocal axes of the conventional cell.", "The remaining notes are on the crystal's structure and ground state.", "A partly filled 5f shell has several states in r²SCAN, and a calculation can end in one that is up to 0.1 eV per atom above the lowest, with another gap and another ranking of the magnetic orders.", "The ground state's moments on neptunium are the spins alone, without the orbital moments that spin–orbit coupling brings. The real moments on neptunium, and their order, may be quite different, or they may vanish.", "r²SCAN puts the filled 5f levels of neptunium too high and the empty ones too low, so the real gap may be much wider than r²SCAN's, as it was by 1.5 to 2 eV in our tests of three dioxides.", "r²SCAN+rVV10 can choose the wrong magnetic order, or give one to a crystal that really has none."], "caution": "Some of these results are doubtful; see the notes after them.", "values": {"electron_mass_mₑ": "over 50", "electron_masses_by_direction_mₑ": {"in the ab plane": "over 50", "along c": "over 50"}, "electron_density_of_states_mass_mₑ": 26, "effective_density_of_conduction_states_at_300_K_per_cm3": 3.4e+21, "conduction_bottom_at": "zone-boundary point k = (0, 0.5, 1)", "distance_to_the_next_conduction_band_of_its_spin_eV": 0.17, "distance_to_the_conduction_bottom_of_the_other_spin_eV": 0.78, "hole_mass_mₑ": 30, "hole_masses_by_direction_mₑ": {"in the ab plane": "over 50", "along c": 13}, "hole_density_of_states_mass_mₑ": 10, "effective_density_of_valence_states_at_300_K_per_cm3": 8.1e+20, "valence_top_at": "Γ", "distance_to_the_next_valence_band_of_its_spin_eV": 0.08, "distance_to_the_valence_top_of_the_other_spin_eV": 2.91}, "structure": {"cell": {"a": 6.903, "c": 19.659}, "sites": [["Na", "3a", 0, 0, 0], ["Na", "6c", 0, 0, 0.3107], ["Np", "3b", 0, 0, 0.5], ["Cl", "18f", 0.0178, 0.3162, 0.5886]], "relaxed_in": "r²SCAN+rVV10", "starting_structure": "a calculated one from the Alexandria database"}, "ground_state": {"method": "r²SCAN+rVV10", "program": "dft", "energy_above_hull_meV_per_atom": 60, "magnetic_order": "ferromagnetic", "kind_of_order_is_decided_in_this_method": false}, "notes_on_the_results": {"notes": ["The conduction band comes within 0.02 eV of its bottom at Γ too.", "Electrons, whose edge lies at the zone-boundary point k = (0, 0.5, 1): 4500 mₑ in the ab plane and 3800 along c, with a harmonic mean of 4200. Their band comes within 0.02 eV of that edge at Γ, where the gap counts as direct. Their density-of-states mass, that of one band with both spins which would hold as many carriers as all their valleys do, is 26.4 mₑ. At the edge's own wavevector, the next band of its spin lies 0.18 eV higher. Among the states within 0.1 eV of the edge, that vertical distance falls to about 0.17 eV. The other spin's edge lies about 0.78 eV higher.", "Holes, whose edge lies at Γ: 74 mₑ in the ab plane and 13.4 along c, with a harmonic mean of 29.5. Their density-of-states mass, that of one band with both spins which would hold as many carriers as all their valleys do, is 10.1 mₑ. At the edge's own wavevector, the next band of its spin lies 0.15 eV lower. Among the states within 0.1 eV of the edge, that vertical distance falls to about 0.08 eV. The other spin's edge lies about 2.91 eV lower.", "The gap of these bands, 1.92 eV, is well under HSE06's, 3.85, so their edges may be other states than the real ones, or have other shapes.", "The remaining notes are on the crystal's structure and ground state.", "The magnetic order is undecided, since the lowest states are too close to rank with confidence."], "on_the_method": {"known_error": "We have no test on magnets or on bands as narrow as its electrons' and holes', whose masses depend strongly on the functional, and whose real carriers often hop as small polarons."}}, "run_times": {"this_property": ["r²SCAN+rVV10 single point with band energies, 5 runs (10 atoms, 200 k-points, spin-polarised): from 35 s (bands at 40 k-points) to 82 s (bands at 320 k-points) on 16 vCPUs (Intel Xeon), summing to 4.8 min.", "BoltzTraP2, band interpolation and Boltzmann transport (10 atoms, 7 bands, 55 irreducible k-points): 5 s on 4 vCPUs (AMD EPYC).", "Together these used 78 vCPU-minutes."]}}